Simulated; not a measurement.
{"formula": "Sr2TiPt4Sn3", "space_group": "P-4m2", "property": "electric field gradients and quadrupole couplings", "method": {"name": "r²SCAN", "program": "dft", "known_error": "These runs use the DFT code's usual PAW data, as the ground state did."}, "notes": ["The gradients are for atoms at rest. Vzz is the tensor's principal value of largest size. A coupling is the size of eQVzz/h, for the isotope's tabulated quadrupole moment Q (Stone, IAEA, INDC(NDS)-0833, 2021). A site's number counts its element's sites in the structure's order.", "Spin–orbit coupling is left out, which can move the gradients at and beside Pt and Sn. In our tests it moved some heavy elements' by next to nothing, and Bi's in Bi₂Se₃ by over half.", "The gradients are those of the magnetic state, whose order, uneven filling of the orbitals or slight distortion can give a site a gradient or an asymmetry that the structure's symmetry forbids. Where it makes a site's atoms differ, the largest is given. An NQR line leaves out the hyperfine field of that order, which would split it.", "The remaining notes are on the crystal's structure and ground state.", "r²SCAN can give a metal moments that are too large, or that the real one lacks, and can choose the wrong order."], "caution": "Some of these results are doubtful; see the notes after them.", "values": {"sites": {"Sr": {"Vzz_1e21_V_per_m2": 1.78, "asymmetry": 0.58, "isotope": "87Sr", "quadrupole_coupling_size_MHz": 13.1, "highest_NQR_line_MHz": 2.12}, "Ti": {"Vzz_1e21_V_per_m2": 1.19, "asymmetry": 0.0, "isotope": "49Ti", "quadrupole_coupling_size_MHz": 7.11, "highest_NQR_line_MHz": 1.52}, "Pt1": {"Vzz_1e21_V_per_m2": 7.21, "asymmetry": 0.0, "Vzz_axis": "along c"}, "Pt2": {"Vzz_1e21_V_per_m2": 6.5, "asymmetry": 0.0, "Vzz_axis": "along c"}, "Pt3": {"Vzz_1e21_V_per_m2": -20.3, "asymmetry": 0.98}, "Sn1": {"Vzz_1e21_V_per_m2": 2.56, "asymmetry": 0.0}, "Sn2": {"Vzz_1e21_V_per_m2": -3.61, "asymmetry": 0.47}}}, "structure": {"cell": {"a": 4.581, "c": 10.755}, "sites": [["Sr", "2g", 0, 0.5, 0.2556], ["Ti", "1a", 0, 0, 0], ["Pt", "1c", 0.5, 0.5, 0.5], ["Pt", "1d", 0, 0, 0.5], ["Pt", "2g", 0, 0.5, 0.8734], ["Sn", "1b", 0.5, 0.5, 0], ["Sn", "2g", 0, 0.5, 0.6282]], "relaxed_in": "r²SCAN", "starting_structure": "a calculated one from the Alexandria database"}, "ground_state": {"method": "r²SCAN", "program": "dft", "energy_above_hull_meV_per_atom": 81, "magnetic_order": "antiferromagnetic", "kind_of_order_is_decided_in_this_method": false}, "notes_on_the_results": {"notes": ["By Löwdin's projections in the DFT code, Pt1's d orbitals hold 9.12 electrons, and dxy + dx²−y² − (dxz + dyz)/2 − dz² is −0.03, with z along the axis of Vzz; Pt2's d orbitals hold 9.14 electrons, and dxy + dx²−y² − (dxz + dyz)/2 − dz² is −0.03, with z along the axis of Vzz; Pt3's d orbitals hold 9.04 electrons, and dxy + dx²−y² − (dxz + dyz)/2 − dz² is −0.07, with z along the axis of Vzz. These counts move charge from anions to cations, so they compare only between sites with like neighbours, and to about 0.03 electron. A positive imbalance makes Vzz more positive, but uneven p orbitals, which aren't counted, often outweigh it.", "The gradient at Pt1, Pt2 and Pt3 is what is left of large parts that cancel.", "At Sr, Ti, Sn1 and Sn2, a coarser mesh of k-points may change the gradient by up to a quarter, or by 0.04 × 10²¹ V/m² where it is small.", "We haven't compared a gradient at Pt1, Pt2 and Pt3 with measurement, so the known error doesn't cover it.", "Where the asymmetry is near 1, Vzz's sign and axis say little.", "The remaining notes are on the crystal's structure and ground state.", "The magnetic order is undecided, since the lowest states are too close to rank with confidence."]}, "run_times": {"this_property": ["r²SCAN single point with electric field gradients (20 atoms, 392 k-points, spin-polarised): 4.8 min on 16 vCPUs (Intel Xeon).", "r²SCAN single point with electric field gradients on a coarser k-mesh as a check (20 atoms, 256 k-points, spin-polarised): 3.0 min on 16 vCPUs (Intel Xeon).", "r²SCAN single point (20 atoms, 256 k-points, spin-polarised): 2.2 min on 16 vCPUs (Intel Xeon).", "Together these used 2.7 vCPU-hours."]}}